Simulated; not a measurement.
{"material": "amorphous SiO₂/largely crystalline HfO₂ with an oxide layer of 50% Sc and 50% Y", "family": "dipole layers between amorphous silica and largely crystalline hafnia", "design": {"dopant": "Y", "codopant": "Sc", "share": 50}, "added_cations_1e14_per_cm2": {"Sc": 3.63, "Y": 3.63}, "method": "Learned potentials made this structure. NEP89 quenched the two films, and PET-MAD relaxed them, and then, with every mass set to 25 u, melted the middle of the stack at 5000 K, held it at 3200 K for 4.5 ps, cooled it to 1400 K in 9 ps and then to 100 K, and relaxed it. r²SCAN at 500 eV (PAW, Γ point, dipole correction) then relaxed it for up to 12 steps, towards 0.12 eV/Å. Atoms tagged 0 stayed where the potentials put them, and those tagged 2 moved as one body. The undoped stacks' and crystalline oxides' values were calculated beforehand in the DFT code, with the same PAW files. A threshold shift is the vacuum step of a blank, which is the same stack with a layer of HfO₂, less this stack's.", "check_against_measurements": "This method missed its check: for six elements, differences between mean shifts were 0.32 V off, where 0.25 was allowed and predicting no change gives 0.44. That supports a large change's direction, and not its size. The other quantities are unchecked. Measured with Sc alone, in other stacks: −0.05 V for a whole film of its oxide, with fixed charge taken out (Adachi et al., ECS Transactions 11(4), 157, 2007). Measured with Y alone, in other stacks: −0.14 V for 0.1 nm of its oxide, and −0.22 V for 0.7 nm (Zheng et al., IEEE Transactions on Electron Devices, 2022).", "limits": "There is no silicon channel, gate metal or fixed charge, and the layer was put at the interface by hand. The potentials have no explicit long-range electrostatics. PET-MAD's energies favour large dipoles more than r²SCAN's do, so it probably exaggerates differences between layers. The slab's free faces can set its gap. The melt's height is fixed by an assumed volume for each oxide, which the added thickness mostly repeats.", "note": "This is one small glass. Its step scatters from glass to glass by 0.6 to 1.2 V, depending on the layer, so only the mean of many is a prediction. A state's shares are as the DFT code divides it among the atoms, and another division would give other shares.", "zero_of_the_shifts": "The blank only adds HfO₂ to HfO₂, which should shift nothing, yet its vacuum step lies 0.26 ± 0.05 V from that of the stack with no layer, for an unknown cause. So the zero of these shifts is unsure by about that much, and those from the blank were mostly more negative than the measured ones.", "threshold_shift_of_all_cells_V": {"mean": -0.287, "standard_error": 0.081, "cells": 128, "mean_from_the_stack_with_no_layer": -0.023}, "r2SCAN": {"vacuum_step_hafnia_less_silica_eV": -1.7, "slab_gap_eV": 3.979, "highest_filled_state_shares": {"Si": 0.04, "O": 0.95, "Hf": 0.0, "Y": 0.01, "Sc": 0.0}, "lowest_empty_state_shares": {"Si": 0.0, "O": 0.42, "Hf": 0.54, "Y": 0.01, "Sc": 0.03}, "threshold_shift_V": -0.321, "largest_force_left_eV_per_angstrom": 0.114, "dopants": {"Sc": {"effective_coordination_number": 4.91, "oxygen_bond_angstrom": 2.068, "share_of_its_oxygens_on_Si": 0.47, "share_of_its_oxygens_on_Hf": 0.58}, "Y": {"effective_coordination_number": 4.21, "oxygen_bond_angstrom": 2.199, "share_of_its_oxygens_on_Si": 0.69, "share_of_its_oxygens_on_Hf": 0.31}}, "Si_O_Si_bridges": 39, "oxygens_on_one_Si": 18, "O_O_bonds": 0}, "structure_from_the_learned_potentials": {"cell_angstrom": [10.5, 10.5, 29.0], "elements": "Si O O Si O O Si O O O O O O O O O O O Si Si O Si O O O O Si Si O O Si O O Si Si O Si O Si Si O O O O Si Si O O O O O O O Si Si O O O Si Si Si O O Si O O O Si O O O Si O Hf Hf O Hf O O O Hf O O Hf O O O O O O Hf Hf Hf O O O O Hf O Hf Hf O O Hf Hf O O Hf O Hf Hf O Hf O Hf O Hf O O O O O Hf O O Hf O O O Hf O O O O O O O O O O O Hf O Hf Y O Sc O Y O O Sc O O Y Sc Y O O O O O Sc O", "tags": "11011001011100100110111101100100010001010000011110010010001101101000101011122212211221222112121122221112122112222112111122112212112121122122111211111111111111111111", "positions_angstrom": [[2.297, 0.244, 10.823], [3.292, 6.841, 9.735], [6.627, 9.704, 5.471], [8.726, 0.353, 14.41], [2.03, 6.026, 11.855], [6.718, 4.893, 7.665], [4.509, 2.993, 8.378], [5.876, 2.955, 9.271], [7.6, 8.615, 7.762], [10.115, 1.119, 13.866], [6.427, 4.186, 15.585], [6.918, 10.198, 9.916], [5.556, 5.339, 5.327], [1.045, 4.351, 5.988], [3.692, 10.146, 10.08], [8.348, 3.036, 8.328], [1.243, 9.675, 5.602], [7.756, 4.618, 10.21], [0.669, 5.776, 11.004], [0.204, 8.68, 6.378], [3.277, 8.291, 12.013], [6.285, 7.039, 11.635], [2.639, 0.478, 12.407], [0.459, 7.078, 9.993], [4.457, 6.346, 7.447], [9.116, 9.635, 15.436], [3.382, 6.84, 11.376], [7.862, 9.688, 6.547], [9.864, 2.401, 6.291], [9.768, 5.707, 11.815], [4.021, 10.445, 8.487], [7.293, 3.114, 5.879], [2.915, 6.08, 5.354], [0.706, 2.754, 9.897], [3.371, 5.82, 8.51], [4.822, 3.277, 6.798], [7.117, 3.914, 8.908], [9.116, 9.01, 9.989], [1.555, 5.878, 6.244], [8.333, 4.917, 11.715], [3.652, 4.265, 8.927], [3.831, 10.454, 5.367], [1.917, 5.953, 7.825], [3.85, 1.557, 8.577], [6.113, 4.17, 6.326], [3.285, 7.666, 14.959], [6.87, 7.484, 10.123], [7.298, 5.982, 12.346], [6.144, 8.362, 12.495], [1.891, 1.73, 6.22], [5.171, 9.845, 7.506], [3.532, 4.12, 16.216], [8.015, 0.734, 7.036], [0.844, 2.901, 6.724], [7.611, 5.215, 16.074], [9.223, 9.119, 5.869], [2.683, 10.059, 7.652], [0.941, 3.118, 8.338], [0.188, 8.62, 9.581], [7.509, 8.791, 9.404], [2.395, 0.167, 6.165], [8.452, 3.557, 12.576], [7.114, 6.745, 15.843], [8.362, 2.306, 6.857], [1.064, 9.711, 10.443], [4.749, 7.971, 5.448], [0.517, 7.113, 5.986], [4.431, 6.442, 5.833], [1.925, 1.754, 10.349], [0.293, 8.938, 7.985], [9.886, 1.982, 10.361], [5.069, 9.499, 5.906], [9.929, 9.259, 17.989], [6.343, 2.208, 19.588], [8.924, 0.492, 18.4], [3.749, 9.152, 21.853], [4.867, 7.404, 22.142], [6.232, 0.401, 23.614], [2.31, 7.411, 19.872], [3.748, 5.657, 21.854], [4.864, 0.402, 22.139], [4.021, 7.275, 16.384], [7.71, 2.176, 17.907], [7.53, 9.146, 23.243], [3.749, 2.154, 21.852], [10.286, 7.271, 19.969], [9.0, 5.65, 21.854], [6.276, 2.146, 21.656], [8.674, 0.396, 23.665], [7.692, 5.108, 17.712], [8.226, 8.084, 16.969], [2.282, 9.151, 23.247], [1.134, 5.617, 19.512], [3.425, 3.904, 23.666], [2.319, 3.833, 19.561], [5.092, 3.946, 20.004], [8.674, 3.895, 23.664], [4.864, 3.905, 22.14], [8.679, 7.398, 23.671], [7.527, 2.146, 23.24], [3.403, 0.095, 16.961], [7.34, 9.852, 17.618], [2.072, 8.898, 17.781], [2.279, 2.153, 23.242], [3.699, 7.432, 18.386], [0.983, 3.903, 23.616], [9.001, 9.146, 21.853], [0.874, 8.86, 19.513], [5.03, 5.649, 18.053], [10.118, 7.398, 22.145], [10.114, 3.898, 22.141], [1.03, 9.141, 21.663], [7.529, 5.647, 23.243], [0.084, 0.326, 19.952], [6.233, 9.34, 19.412], [3.431, 7.405, 23.673], [1.205, 2.125, 19.519], [7.414, 7.52, 18.799], [2.621, 1.365, 18.339], [5.172, 0.509, 20.028], [6.278, 9.144, 21.659], [6.237, 7.398, 23.616], [3.807, 3.985, 18.191], [10.351, 3.836, 20.071], [6.233, 3.901, 23.614], [2.279, 5.653, 23.246], [1.68, 0.21, 15.846], [1.026, 2.146, 21.658], [7.628, 3.953, 19.893], [9.055, 3.763, 18.48], [6.277, 5.648, 21.658], [5.189, 2.5, 17.926], [1.027, 5.647, 21.66], [10.255, 2.1, 18.091], [10.484, 5.048, 17.907], [3.425, 0.404, 23.664], [8.998, 2.145, 21.85], [4.649, 9.296, 18.085], [0.988, 7.397, 23.621], [0.983, 0.403, 23.615], [7.704, 0.431, 19.909], [6.498, 5.706, 19.468], [5.145, 7.44, 19.965], [10.115, 0.397, 22.141], [0.798, 5.462, 15.927], [4.611, 1.102, 15.725], [9.338, 3.106, 14.254], [9.032, 4.69, 15.521], [8.519, 0.556, 11.083], [0.85, 4.262, 10.479], [9.923, 7.234, 16.424], [4.776, 5.516, 15.614], [2.408, 5.804, 17.924], [7.888, 0.048, 13.08], [1.709, 1.564, 14.2], [6.224, 2.16, 16.211], [4.574, 9.674, 12.82], [1.67, 7.496, 15.171], [3.88, 6.42, 14.116], [3.723, 9.205, 14.762], [8.011, 1.636, 15.195], [0.779, 3.51, 14.633], [0.589, 8.928, 16.181], [4.882, 6.204, 11.532]]}, "structure_after_r2SCAN": {"cell_angstrom": [10.5, 10.5, 29.0], "elements": "Si O O Si O O Si O O O O O O O O O O O Si Si O Si O O O O Si Si O O Si O O Si Si O Si O Si Si O O O O Si Si O O O O O O O Si Si O O O Si Si Si O O Si O O O Si O O O Si O Hf Hf O Hf O O O Hf O O Hf O O O O O O Hf Hf Hf O O O O Hf O Hf Hf O O Hf Hf O O Hf O Hf Hf O Hf O Hf O Hf O O O O O Hf O O Hf O O O Hf O O O O O O O O O O O Hf O Hf Y O Sc O Y O O Sc O O Y Sc Y O O O O O Sc O", "tags": "11011001011100100110111101100100010001010000011110010010001101101000101011122212211221222112121122221112122112222112111122112212112121122122111211111111111111111111", "positions_angstrom": [[2.318, 0.172, 10.795], [3.254, 6.853, 9.729], [6.627, 9.704, 5.471], [8.637, 0.16, 14.099], [1.977, 6.047, 11.788], [6.718, 4.893, 7.665], [4.509, 2.993, 8.378], [5.879, 2.958, 9.29], [7.6, 8.615, 7.762], [10.03, 0.907, 13.562], [6.232, 3.834, 15.152], [6.834, 10.214, 9.827], [5.556, 5.339, 5.327], [1.045, 4.351, 5.988], [3.707, 10.1, 10.056], [8.348, 3.036, 8.328], [1.243, 9.675, 5.602], [7.767, 4.728, 10.116], [0.618, 5.749, 10.973], [0.204, 8.68, 6.378], [3.329, 8.235, 12.096], [6.286, 7.006, 11.654], [2.69, 0.384, 12.374], [0.31, 7.052, 9.988], [4.457, 6.346, 7.447], [8.977, 9.395, 15.067], [3.388, 6.812, 11.374], [7.862, 9.688, 6.547], [9.864, 2.401, 6.291], [9.748, 5.569, 11.848], [4.021, 10.445, 8.487], [7.293, 3.114, 5.879], [2.915, 6.08, 5.354], [0.754, 2.723, 9.884], [3.371, 5.82, 8.51], [4.822, 3.277, 6.798], [7.117, 3.914, 8.908], [9.096, 9.11, 9.961], [1.555, 5.878, 6.244], [8.285, 4.858, 11.649], [3.652, 4.265, 8.927], [3.831, 10.454, 5.367], [1.917, 5.953, 7.825], [3.85, 1.557, 8.577], [6.113, 4.17, 6.326], [3.107, 7.319, 14.581], [6.919, 7.532, 10.198], [7.27, 5.895, 12.349], [6.081, 8.233, 12.637], [1.891, 1.73, 6.22], [5.171, 9.845, 7.506], [3.351, 3.571, 15.762], [8.015, 0.734, 7.036], [0.844, 2.901, 6.724], [7.382, 4.886, 15.662], [9.223, 9.119, 5.869], [2.683, 10.059, 7.652], [0.941, 3.118, 8.338], [0.142, 8.622, 9.58], [7.51, 8.818, 9.404], [2.395, 0.167, 6.165], [8.276, 3.36, 12.283], [6.891, 6.412, 15.459], [8.362, 2.306, 6.857], [1.103, 9.631, 10.437], [4.749, 7.971, 5.448], [0.517, 7.113, 5.986], [4.431, 6.442, 5.833], [1.948, 1.703, 10.36], [0.293, 8.938, 7.985], [9.931, 1.949, 10.298], [5.069, 9.499, 5.906], [9.733, 8.881, 17.572], [6.148, 1.784, 19.149], [8.736, 0.116, 17.961], [3.562, 8.736, 21.408], [4.679, 6.988, 21.697], [6.044, -0.015, 23.169], [2.099, 6.997, 19.429], [3.56, 5.241, 21.408], [4.677, -0.013, 21.694], [3.75, 6.768, 15.996], [7.507, 1.793, 17.511], [7.343, 8.73, 22.797], [3.562, 1.739, 21.406], [10.081, 6.884, 19.53], [8.812, 5.234, 21.408], [6.088, 1.731, 21.21], [8.487, -0.019, 23.219], [7.44, 4.706, 17.291], [8.029, 7.754, 16.517], [2.094, 8.735, 22.801], [0.914, 5.215, 19.071], [3.238, 3.488, 23.22], [2.099, 3.446, 19.149], [4.879, 3.495, 19.544], [8.487, 3.479, 23.218], [4.677, 3.489, 21.694], [8.492, 6.982, 23.225], [7.339, 1.73, 22.795], [3.318, -0.301, 16.502], [7.131, 9.497, 17.177], [1.899, 8.552, 17.367], [2.092, 1.737, 22.796], [3.488, 7.006, 17.966], [0.796, 3.487, 23.17], [8.814, 8.73, 21.408], [0.671, 8.463, 19.072], [4.788, 5.169, 17.61], [9.931, 6.982, 21.7], [9.927, 3.482, 21.695], [0.843, 8.726, 21.217], [7.342, 5.231, 22.797], [-0.095, -0.063, 19.507], [6.058, 8.919, 18.967], [3.243, 6.989, 23.227], [1.012, 1.727, 19.066], [7.207, 7.134, 18.333], [2.476, 1.088, 17.872], [4.981, 0.087, 19.58], [6.09, 8.728, 21.213], [6.05, 6.982, 23.171], [3.572, 3.472, 17.763], [10.147, 3.426, 19.626], [6.046, 3.485, 23.169], [2.091, 5.237, 22.8], [1.56, -0.066, 15.49], [0.838, 1.731, 21.212], [7.423, 3.556, 19.47], [8.846, 3.385, 18.052], [6.09, 5.232, 21.212], [4.989, 2.005, 17.469], [0.84, 5.231, 21.215], [10.063, 1.729, 17.641], [10.208, 4.741, 17.504], [3.238, -0.012, 23.219], [8.811, 1.73, 21.405], [4.474, 8.853, 17.649], [0.8, 6.982, 23.176], [0.796, -0.013, 23.17], [7.531, 0.012, 19.477], [6.27, 5.287, 19.004], [4.956, 7.005, 19.519], [9.928, -0.019, 21.695], [0.578, 5.238, 15.548], [4.561, 0.671, 15.149], [9.233, 2.865, 13.933], [8.826, 4.425, 15.139], [8.299, 0.814, 10.924], [0.862, 4.232, 10.474], [9.734, 6.957, 15.95], [4.52, 5.064, 15.215], [2.177, 5.366, 17.477], [7.681, 0.006, 12.818], [1.661, 1.472, 14.011], [6.089, 1.828, 15.79], [4.621, 9.675, 12.982], [1.486, 7.236, 14.726], [3.711, 6.084, 13.726], [3.607, 8.858, 14.736], [7.971, 1.426, 14.946], [0.62, 3.346, 14.318], [0.426, 8.664, 15.748], [4.906, 6.173, 11.397]]}, "run_times": ["melt and quench of 2 cells with the learned potential PET-MAD, 64 runs (164 atoms): 2,066 to 5,312 s each on 4 vCPUs (AMD EPYC, Intel Xeon).", "r²SCAN relaxation, 128 runs (164 atoms): 88 to 698 s each on 16 vCPUs (AMD EPYC, Intel Xeon).", "HSE06 single point, 4 runs (164 atoms): 453 to 908 s each on 16 vCPUs (AMD EPYC, Intel Xeon)."]}